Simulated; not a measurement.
{"series": "Atoms on a site of Mo, beside N on a site of Se, in monolayer MoSe₂", "what_changes": "what is put in", "about": "These values are gathered from the members' own records, and the series may have further members that aren't given here. A pair of members is compared in the methods that have both. The methods disagree on it if two put it in opposite orders, each by more than any stated margin, and it's otherwise too close to tell if one is within that margin. Signs are counted likewise. A percentage is null where the mean size is within the margin. Agreement between methods doesn't show that they're right.", "quantities": [{"quantity": "the neutral defect's formation energy, with every element from its own phase, in eV", "methods_and_checks": ["Plane-wave DFT, of single defects or pairs in free-standing monolayers, in cells of 72 to 252 sites at Γ, with no spin–orbit coupling. Each charge's lowest shape and spin was searched for, and charged cells are corrected to a lone defect. HSE06, r²SCAN+rVV10 and rev-vdW-DF2 are relaxed on their own lattices. The screened hybrid, whose exact exchange follows the sheet's screening, is a single point on HSE06's structure. X_Y is X on a site of Y, v a vacancy, ad an adatom and i an interstitial. The levels missed their lab check, by about 15% of the gap against 12 that were measured on substrates, and ordered those no better than chance. HSE06's type of doping was right in 24 of 26 cases. No formation energy was checked against a measurement."], "members": [{"member": "V_Mo–N_Se", "note": "Its reservoir is a metal that HSE06 suits poorly.", "HSE06": 1.75, "r²SCAN+rVV10": 1.25, "rev-vdW-DF2": 1.14}, {"member": "Nb_Mo–N_Se", "HSE06": 1.03, "r²SCAN+rVV10": 0.57, "rev-vdW-DF2": 0.56}, {"member": "Re_Mo–N_Se", "note": "Its reservoir is a metal that HSE06 suits poorly.", "HSE06": 2.51, "r²SCAN+rVV10": 2.23, "rev-vdW-DF2": 2.03}], "agreement": {"margin": 0.1, "all methods": {"on_each_member's_sign": {"agree": 3, "disagree": 0}, "on_each_pair's_order": {"agree": 3, "disagree": 0}}, "r²SCAN+rVV10 against HSE06": {"on_each_member's_sign": {"agree": 3, "disagree": 0}, "on_each_pair's_order": {"agree": 3, "disagree": 0}, "mean_difference": -0.413, "mean_absolute_difference_as_percent_of_the_mean_size": 23.4, "mean_absolute_difference_in_changes_between_members_as_percent_of_their_mean_size": 14.9}, "rev-vdW-DF2 against HSE06": {"on_each_member's_sign": {"agree": 3, "disagree": 0}, "on_each_pair's_order": {"agree": 3, "disagree": 0}, "mean_difference": -0.52, "mean_absolute_difference_as_percent_of_the_mean_size": 29.5, "mean_absolute_difference_in_changes_between_members_as_percent_of_their_mean_size": 9.5}}}, {"quantity": "the (+1/0) level, in eV above the middle of each method's own gap", "methods_and_checks": ["Plane-wave DFT, of single defects or pairs in free-standing monolayers, in cells of 72 to 252 sites at Γ, with no spin–orbit coupling. Each charge's lowest shape and spin was searched for, and charged cells are corrected to a lone defect. HSE06, r²SCAN+rVV10 and rev-vdW-DF2 are relaxed on their own lattices. The screened hybrid, whose exact exchange follows the sheet's screening, is a single point on HSE06's structure. X_Y is X on a site of Y, v a vacancy, ad an adatom and i an interstitial. The levels missed their lab check, by about 15% of the gap against 12 that were measured on substrates, and ordered those no better than chance. HSE06's type of doping was right in 24 of 26 cases. No formation energy was checked against a measurement."], "members": [{"member": "V_Mo–N_Se", "note": "HSE06's gap is 1.98 eV.", "HSE06": -1.11, "screened hybrid": -1.1}, {"member": "Nb_Mo–N_Se", "note": "HSE06's gap is 1.98 eV. The defect overlaps its images, so this value depends on the cell's size.", "HSE06": -1.16, "screened hybrid": -1.11}, {"member": "Re_Mo–N_Se", "note": "HSE06's gap is 1.98 eV.", "HSE06": -0.89, "screened hybrid": -0.87, "r²SCAN+rVV10": -0.83, "rev-vdW-DF2": -0.87}], "agreement": {"margin": 0.1, "all methods": {"on_each_member's_sign": {"agree": 3, "disagree": 0}, "on_each_pair's_order": {"agree": 2, "disagree": 0, "too_close_to_tell": 1}}, "screened hybrid against HSE06": {"on_each_member's_sign": {"agree": 3, "disagree": 0}, "on_each_pair's_order": {"agree": 2, "disagree": 0, "too_close_to_tell": 1}, "mean_difference": 0.0267, "mean_absolute_difference_as_percent_of_the_mean_size": 2.5, "mean_absolute_difference_in_changes_between_members_as_percent_of_their_mean_size": 14.8}}}, {"quantity": "the (0/-1) level, in eV above the middle of each method's own gap", "methods_and_checks": ["Plane-wave DFT, of single defects or pairs in free-standing monolayers, in cells of 72 to 252 sites at Γ, with no spin–orbit coupling. Each charge's lowest shape and spin was searched for, and charged cells are corrected to a lone defect. HSE06, r²SCAN+rVV10 and rev-vdW-DF2 are relaxed on their own lattices. The screened hybrid, whose exact exchange follows the sheet's screening, is a single point on HSE06's structure. X_Y is X on a site of Y, v a vacancy, ad an adatom and i an interstitial. The levels missed their lab check, by about 15% of the gap against 12 that were measured on substrates, and ordered those no better than chance. HSE06's type of doping was right in 24 of 26 cases. No formation energy was checked against a measurement."], "members": [{"member": "V_Mo–N_Se", "note": "HSE06's gap is 1.98 eV.", "HSE06": -0.09, "screened hybrid": -0.05, "r²SCAN+rVV10": 0.02, "rev-vdW-DF2": 0.04}, {"member": "Nb_Mo–N_Se", "note": "HSE06's gap is 1.98 eV.", "HSE06": -0.16, "screened hybrid": -0.12, "r²SCAN+rVV10": -0.04, "rev-vdW-DF2": -0.03}, {"member": "Re_Mo–N_Se", "note": "HSE06's gap is 1.98 eV.", "HSE06": 0.97, "screened hybrid": 1.01, "r²SCAN+rVV10": 0.93, "rev-vdW-DF2": 0.93}], "agreement": {"margin": 0.1, "all methods": {"on_each_member's_sign": {"agree": 1, "disagree": 0, "too_close_to_tell": 2}, "on_each_pair's_order": {"agree": 2, "disagree": 0, "too_close_to_tell": 1}}, "screened hybrid against HSE06": {"on_each_member's_sign": {"agree": 2, "disagree": 0, "too_close_to_tell": 1}, "on_each_pair's_order": {"agree": 2, "disagree": 0, "too_close_to_tell": 1}, "mean_difference": 0.04, "mean_absolute_difference_as_percent_of_the_mean_size": 9.8, "mean_absolute_difference_in_changes_between_members_as_percent_of_their_mean_size": 0.0}, "r²SCAN+rVV10 against HSE06": {"on_each_member's_sign": {"agree": 1, "disagree": 0, "too_close_to_tell": 2}, "on_each_pair's_order": {"agree": 2, "disagree": 0, "too_close_to_tell": 1}, "mean_difference": 0.0633, "mean_absolute_difference_as_percent_of_the_mean_size": 22.1, "mean_absolute_difference_in_changes_between_members_as_percent_of_their_mean_size": 14.2}, "rev-vdW-DF2 against HSE06": {"on_each_member's_sign": {"agree": 1, "disagree": 0, "too_close_to_tell": 2}, "on_each_pair's_order": {"agree": 2, "disagree": 0, "too_close_to_tell": 1}, "mean_difference": 0.0733, "mean_absolute_difference_as_percent_of_the_mean_size": 24.6, "mean_absolute_difference_in_changes_between_members_as_percent_of_their_mean_size": 15.0}}}]}